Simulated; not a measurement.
{"formula": "Y3Au2Ge4", "space_group": "C2/m", "property": "plasma frequency and Fermi velocity", "method": {"name": "r²SCAN", "program": "The DFT code and BoltzTraP2 26.3.1", "known_error": "In our tests on 28 metals, its plasma frequencies missed the measured ones by 13% in the median and were mostly too high, most of all in the magnets Fe and FeSn, at 1.7 and 2.6 times the measured."}, "notes": ["BoltzTraP2 interpolated the bands from 853 irreducible k-points. The sums over the Fermi surface are at 300 K, without spin–orbit coupling. The plasma frequency is Drude's, unscreened. All electrons are taken to have one mean free path λ, which isn't calculated. Correlations that make electrons heavier are left out."], "values": {"plasma_frequency_eV": 3.11, "rms_fermi_velocity_1e5_m_per_s": 4.43, "resistivity_times_mean_free_path_1e-16_ohm_m2": 25.9, "lowest_plasma_frequency_eV": 2.65, "highest_plasma_frequency_eV": 3.69, "resistivity_times_mean_free_path_along_best_axis_1e-16_ohm_m2": 19.6, "resistivity_times_mean_free_path_along_worst_axis_1e-16_ohm_m2": 33.2}, "structure": {"cell": {"a": 10.848, "b": 4.352, "c": 8.329, "beta": 102.44}, "sites": [["Y", "2a", 0, 0, 0], ["Y", "4i", 0.335, 0, 0.3307], ["Au", "4i", 0.3782, 0, 0.7087], ["Ge", "4i", 0.0439, 0, 0.3761], ["Ge", "4i", 0.2912, 0, 0.9605]], "relaxed_in": "r²SCAN", "starting_structure": "a calculated one from the Alexandria database"}, "ground_state": {"method": "r²SCAN", "program": "dft", "energy_above_hull_meV_per_atom": 23, "magnetic_order": "none"}, "notes_on_the_results": {"notes": ["The plasma frequency is 3.69 eV along b, 2.90 at 4° from the normal to the bc plane and 2.65 at 4° from c, with a root mean square of 3.11. On their own k-mesh, these sums have 0.40 states per eV and atom at the Fermi level.", "The resistivity times λ is 19.6 × 10⁻¹⁶ Ω m² along b, 28.7 at 10° from [101] and 33.2 at 5° from [10−1], with a harmonic mean of 25.9."]}, "run_times": {"this_property": ["r²SCAN single point with band energies, 5 runs (9 atoms, 240 k-points): from 12 s (bands at 128 k-points) to 23 s (bands at 853 k-points) on 16 vCPUs (AMD EPYC), summing to 91 s.", "BoltzTraP2, band interpolation and Boltzmann transport, 3 runs (9 atoms, 5 bands): from 6 s (128 irreducible k-points) to 7 s (853 irreducible k-points) on 4 vCPUs (AMD EPYC), summing to 20 s.", "Together these used 26 vCPU-minutes."]}}